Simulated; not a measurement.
{"formula": "HfNiSi2", "space_group": "Immm", "property": "relaxed structure and formation energy", "method": {"name": "r²SCAN", "program": "dft", "known_error": "On alloys and other crystals with few anions or none in our tests, it missed measured formation enthalpies by 0.05 eV per atom and volumes by 1.5% on average. Its competing phases and elements may have used any of our builds. Put on one zero, their energies agreed within 0.13 meV per atom in nine of ten, but about one magnetic run in fifty ended in another state."}, "notes": ["A learned potential took the relaxation's first steps, and DFT finished it. No distortion of lower symmetry was looked for, except any that an order of spins or orbitals brings, so the crystal may be unstable against one.", "The values with spin–orbit coupling rest on a further run, with no atom moved. All the others leave it out.", "The hull is built from a list of measured and predicted phases of these elements, in the same method. Most of those were relaxed by a learned potential and then loosely by DFT, which in a few left the potential's cell as it was.", "In our tests the cohesive energies of 22 transition metals missed by 0.4 eV per atom on average, and a compound carries its elements' errors in proportion.", "The states at the Fermi level are averaged over about 0.1 eV.", "A label such as Hf1 counts that element's sites, in the structure's order.", "The formation energy is relative to hcp Hf, ferromagnetic fcc Ni and diamond Si.", "Our list of phases has no other structure of this formula, so none was compared."], "values": {"formation_energy_eV_per_atom": -0.68, "energy_above_hull_meV_per_atom": 31, "cohesive_energy_eV_per_atom": 5.77, "band_gap_eV": 0.0, "states_at_fermi_level_per_eV_per_atom": 0.46, "unenhanced_sommerfeld_coefficient_mJ_per_K2_per_mol_of_atoms": 1.09, "density_g_per_cm3": 8.7, "volume_Å3_per_atom": 14.0, "magnetic_order": "none", "formation_energy_with_spin_orbit_eV_per_atom": -0.679, "band_gap_with_spin_orbit_eV": 0.0, "states_at_fermi_level_with_spin_orbit_per_eV_per_atom": 0.46, "dimensions_of_bonding": 3, "is_polar": false, "nearest_neighbours_Å": {"Si–Si": 2.3, "Ni–Si": 2.32, "Hf–Si": 2.65}, "neighbours": {"Hf1": "7 Si at 2.65 to 2.87 Å, 6 Ni (4 at 2.99 and 2 at 3.07 Å) and 4 Hf at 3.26 Å", "Hf2": "8 Si at 2.73 to 2.81 Å, 4 Ni (2 at 2.94 and 2 at 3.04 Å) and 3 Hf (2 at 3.26 and 1 at 3.28 Å)", "Ni1": "6 Si (2 at 2.32, 2 at 2.36 and 2 at 2.51 Å) and 6 Hf (4 at 3.04 and 2 at 3.07 Å) [distorted icosahedron]", "Ni2": "6 Si (2 at 2.38, 2 at 2.40 and 2 at 2.42 Å), 2 Ni at 2.56 Å and 4 Hf (2 at 2.94 and 2 at 2.99 Å) [icosahedron]", "Si1": "2 Ni at 2.36 Å, 2 Si at 2.45 and 2.68 Å and 6 Hf (2 at 2.73 and 4 at 2.77 Å)", "Si2": "2 Ni at 2.32 Å, 2 Si at 2.38 and 2.75 Å and 4 Hf at 2.81 Å", "Si3": "4 Ni at 2.42 Å and 3 Hf (1 at 2.65 and 2 at 2.73 Å)", "Si4": "4 Ni at 2.38 Å, 2 Si at 2.75 Å and 4 Hf (2 at 2.76 and 2 at 2.87 Å)", "Si5": "2 Si at 2.30 and 2.75 Å, 3 Ni (2 at 2.40 and 1 at 2.51 Å) and 3 Hf (1 at 2.67 and 2 at 2.79 Å)"}, "lowest_mixture_of_other_formulas": [{"formula": "Hf2Ni3Si4", "space_group": "Cmce", "share_of_atoms": 0.75, "formation_energy_eV_per_atom": -0.758, "structure_is_from": "the Materials Project"}, {"formula": "HfSi", "space_group": "Pnma", "share_of_atoms": 0.167, "formation_energy_eV_per_atom": -0.857, "structure_is_from": "the Materials Project"}, {"formula": "Si", "share_of_atoms": 0.083}], "energy_above_that_mixture_meV_per_atom": 31}, "structure": {"cell": {"a": 5.128, "b": 7.637, "c": 17.159}, "sites": [["Hf", "4i", 0, 0, 0.1387], ["Hf", "8l", 0, 0.2554, 0.4045], ["Ni", "4g", 0, 0.2547, 0], ["Ni", "8k", 0.25, 0.25, 0.25], ["Si", "4e", 0.2615, 0, 0], ["Si", "4f", 0.2678, 0.5, 0], ["Si", "4i", 0, 0, 0.2933], ["Si", "4j", 0.5, 0, 0.214], ["Si", "8l", 0, 0.3496, 0.1402]], "relaxed_in": "r²SCAN", "before_relaxation": {"source": "a guess, made by putting other elements into another crystal's structure, and relaxing or resizing it with learned potentials", "space_group": "Immm", "cell": {"a": 5.124, "b": 7.607, "c": 17.193}, "sites": [["Hf", "4i", 0, 0, 0.1393], ["Hf", "8l", 0, 0.255, 0.4045], ["Ni", "4g", 0, 0.2546, 0], ["Ni", "8k", 0.25, 0.25, 0.25], ["Si", "4e", 0.2638, 0, 0], ["Si", "4f", 0.2691, 0.5, 0], ["Si", "4i", 0, 0, 0.2942], ["Si", "4j", 0.5, 0, 0.2134], ["Si", "8l", 0, 0.3484, 0.1395]]}}, "notes_on_the_results": {"notes": ["The relaxed crystal is itself among the listed phases, one built by analogy with a form of HfFeSi₂.", "No lower state came from starting with parallel or opposed spins."]}, "run_times": {"relaxation_and_ground_state": ["The learned potential PET-OMat, first guess at the structure, which DFT may not use (24 atoms): 7 s on 4 vCPUs (AMD EPYC).", "r²SCAN single point, 2 runs (24 atoms): 19 s (96 k-points, light settings) and 60 s (36 k-points, spin-polarised) on 4 vCPUs (Intel Xeon).", "r²SCAN single point, 10 runs: from 7 s (24 atoms, 128 k-points, light settings) to 76 s (48 atoms, 64 k-points, spin-polarised, light settings) on 16 vCPUs, summing to 4.6 min.", "r²SCAN relaxation (24 atoms, 135 k-points, 5 steps): 24 s on 16 vCPUs (Intel Xeon).", "r²SCAN single point with band energies (24 atoms, 135 k-points, bands at 136 k-points): 27 s on 16 vCPUs (Intel Xeon).", "r²SCAN single point with density of states (24 atoms, 72 k-points, 576-point k-mesh for the density of states): 25 s on 16 vCPUs (Intel Xeon).", "r²SCAN+SOC single point with density of states (24 atoms, 72 k-points, 576-point k-mesh for the density of states): 88 s on 16 vCPUs (Intel Xeon).", "Together these used 2.0 vCPU-hours."]}}